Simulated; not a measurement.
{"formula": "ErMoO4F", "space_group": "P2_1/c", "property": "point defect", "of": {"defect": "interstitial H"}, "method": {"name": "HSE06 supercell at one k-point, with the atoms held where r²SCAN left them after a search in PBEsol, and corrected for its size", "program": "VASP 6.6.1, with our DFT code for the band gap and the permittivities, and pydefect 0.10.1 for the correction"}, "notes": ["Charges from +1 to −1 were calculated, in a supercell of 84 atoms whose images lie 9.8 Å apart. There, at one mean-value k-point, away from Γ, VASP relaxed eleven defect structures with PBEsol, and then, with r²SCAN, the best at each charge that the defect held. A relaxation stops, often at its first step in the second functional, once it is predicted to gain under 4 meV more in the first or 8 meV in the second, and that gain is counted. One that runs out of steps may have up to 50 meV left. The size correction (after Kumagai and Oba) uses a static permittivity of 8.9 to 11.6 by axis.", "Only its likeliest places were calculated, so a lower one may have been missed. Only the nearest neighbours are listed, so longer bonds may be left out.", "In such a compound of Mo, HSE06's gap may be too wide as well as too narrow, and the levels' depths err with it.", "The remaining notes are on the crystal's structure and ground state.", "Er is calculated as trivalent, with its 4f electrons held in the core, so their moment and levels are left out. Its PAW file is pslibrary's, regenerated with an added f projector that was set by agreement with VASP.", "The gap in r²SCAN is usually too narrow, but the 4f levels that are left out, above all Pr's and Tb's, can really lie inside a wide gap, and make the real one narrower still."], "structure": {"cell": {"a": 5.161, "b": 12.183, "c": 6.587, "beta": 113.22}, "sites": [["Er", "4e", 0.1388, 0.0506, 0.3006], ["Mo", "4e", 0.4221, 0.1437, 0.871], ["O", "4e", 0.1905, 0.0651, 0.9625], ["O", "4e", 0.2602, 0.6536, 0.4039], ["O", "4e", 0.3081, 0.2219, 0.2945], ["O", "4e", 0.4976, 0.069, 0.6628], ["F", "4e", 0.0427, 0.5984, 0.9623]], "relaxed_in": "r²SCAN", "starting_structure": "a calculated one from the Materials Project"}, "values": {"host_band_gap_eV": 5.24, "stable_charges": [1, 0], "transition_levels": [{"charges": "+1/0", "above_valence_band_eV": 3.62, "below_conduction_band_eV": 1.62}]}, "ground_state": {"method": "r²SCAN", "program": "our DFT code", "energy_above_hull_meV_per_atom": 0, "magnetic_order_without_4f_moments": "none"}, "notes_on_the_results": {"notes": ["VASP then ran HSE06 on three of the defect's structures and on the perfect cell, with the atoms held. Those are the states that were stable in r²SCAN or might become so, and the hybrid hasn't tested any other charge. The valence-band top is the perfect cell's highest level, moved by r²SCAN's step from its k-point to the true top, and the gap of 5.2 eV is HSE06's by our DFT code. The 4f electrons of Er are held in the core, so any band edge, level or trapping that they would bring is left out.", "As the Fermi level rises through the gap, the defect's charge goes from +1 to 0. (+1/0) lies 3.62 eV above the valence-band top and 1.62 eV below the conduction-band bottom. No negative state was found to be stable in the gap.", "Counting from the valence-band top, the study from r²SCAN's energies, in the same gap, has (+1/0) at 3.81 eV.", "At a charge of +1, it has 1 O at 1.01 Å. At a charge of 0, with one unpaired electron and 86% of the atoms' spin on one Mo, it has 1 O at 0.97 Å."], "on_the_method": {"known_error": "This sort of defect wasn't checked systematically, but donors' levels deeper than 0.1 eV were 0.3 eV from measured ones on average, and anion vacancies' 0.5 eV."}}, "run_times": {"this_property": ["Our DFT code, r²SCAN single point (28 atoms, 24 k-points): 15 s on 4 vCPUs (AMD EPYC).", "Our DFT code, HSE06 single point with band energies (28 atoms, 18 k-points, bands at 3 k-points): 3.5 min on 16 vCPUs (AMD EPYC).", "Our DFT code, r²SCAN single point with band energies (28 atoms, 48 k-points, bands at 4 k-points): 10 s on 16 vCPUs (AMD EPYC).", "Our DFT code, r²SCAN DFPT Γ-point phonons, permittivity and Born charges with their ground state (28 atoms, 24 k-points): 32 min on 16 vCPUs (Intel Xeon).", "pydefect, finite-size charge corrections, 13 runs: 2 s each on 4 vCPUs, summing to 26 s.", "Its runs, timed or not, include those on the perfect crystal, and the semilocal search for the defect's structures."]}}